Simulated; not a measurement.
{"formula": "Cu2CdSiTe4", "space_group": "I-42m", "property": "Seebeck coefficient against doping and temperature", "of": {"carriers": "electrons"}, "method": {"name": "Boltzmann equation at a constant relaxation time, on HSE06's bands with spin–orbit coupling, as our own script fitted them to its levels and r²SCAN's", "program": "The DFT code and BoltzTraP2 26.3.1", "known_error": "In our tests on 16 doped crystals with gaps under 1 eV in r²SCAN, it missed 66 measured coefficients by 20 μV/K in the median, and nine in ten by under 70."}, "notes": ["BoltzTraP2 interpolated the bands from 182 k-points that symmetry leaves distinct, and misses further points near the edges by about 1 meV.", "Each mass is that of one parabolic band with as many electrons and the same conductivity or Seebeck coefficient.", "The values without an axis are for grains of all orientations side by side.", "While one sign of carrier conducts, the coefficient depends on how the relaxation time changes with energy, and not on its length. The second set of values has scattering in proportion to the density of states, which in doped crystals missed measurements by more, nearly always falling short, and sometimes had the wrong sign.", "The highest power factor is sought among the dopings of 10¹⁷ to 10²¹ per cm³ that give the coefficient the carriers' own sign, and leave the Fermi level within 0.5 eV of the gap.", "Doping only moves the Fermi level in the static crystal's bands, which is crude at 10²¹ per cm³. Phonon drag and polarons are left out, and whether the crystal can be so doped or so heated isn't calculated.", "The remaining notes are on the crystal's structure and ground state.", "r²SCAN+rVV10 puts Cu's and Ag's filled d levels too high, so such a compound's gap is typically 0.6 to 1.1 eV too narrow, and can close.", "With spin–orbit coupling a gap in r²SCAN+rVV10 is usually too narrow, so it needn't be nearer the real one than the gap without."], "caution": "Some of these results are doubtful; see the notes after them.", "values": {"net_doping_per_cm3": [1e+18, 1e+19, 1e+20, 1e+21], "seebeck_coefficient_microvolt_per_K": {"300 K": [-389, -201, -66, null], "600 K": [-486, -291, -123, -44], "900 K": [-544, -350, -170, -64]}, "seebeck_coefficient_with_scattering_by_density_of_states_microvolt_per_K": {"300 K": [-329, -148, -33, null], "600 K": [-421, -229, -68, 40], "900 K": [-474, -280, -101, 32]}, "seebeck_coefficient_by_axis_microvolt_per_K": {"a": {"300 K": [-391, -203, -67, null], "600 K": [-488, -293, -125, -49], "900 K": [-546, -352, -173, -69]}, "c": {"300 K": [-385, -198, -64, null], "600 K": [-482, -287, -119, -26], "900 K": [-536, -343, -162, -44]}}, "conductivity_over_relaxation_time_1e18_per_ohm_m_s": {"300 K": [0.11, 1.1, 11, null], "600 K": [0.11, 1.1, 9.9, 52], "900 K": [0.098, 0.97, 8.9, 49]}, "conductivity_over_relaxation_time_by_axis_1e18_per_ohm_m_s": {"a": {"300 K": [0.12, 1.2, 12, null], "600 K": [0.12, 1.2, 11, 62], "900 K": [0.11, 1.1, 9.9, 57]}, "c": {"300 K": [0.096, 0.95, 8.4, null], "600 K": [0.089, 0.88, 7.8, 34], "900 K": [0.078, 0.77, 6.9, 32]}}, "undoped_seebeck_coefficient_microvolt_per_K": {"600 K": -280, "900 K": -193}, "undoped_seebeck_coefficient_with_scattering_by_density_of_states_microvolt_per_K": {"600 K": -523, "900 K": -364}, "undoped_seebeck_coefficient_by_axis_microvolt_per_K": {"a": {"600 K": -344, "900 K": -243}, "c": {"600 K": -133, "900 K": -76}}, "undoped_conductivity_over_relaxation_time_1e18_per_ohm_m_s": {"600 K": 0.00012, "900 K": 0.0078}, "undoped_conductivity_over_relaxation_time_by_axis_1e18_per_ohm_m_s": {"a": {"600 K": 0.00013, "900 K": 0.0082}, "c": {"600 K": 0.00011, "900 K": 0.007}}, "undoped_carriers_of_each_sign_per_cm3": {"600 K": 710000000000000.0, "900 K": 5e+16}, "fermi_level_above_the_conduction_band_bottom_eV": {"300 K": [-0.05, 0.02, 0.16, null], "600 K": [-0.16, -0.03, 0.14, 0.49], "900 K": [-0.29, -0.11, 0.11, 0.46]}, "conductivity_mass_in_electron_masses": {"300 K": [0.25, 0.25, 0.27, null], "600 K": [0.26, 0.26, 0.28, 0.54], "900 K": [0.29, 0.29, 0.32, 0.58]}, "seebeck_mass_in_electron_masses": {"300 K": [0.44, 0.45, 0.49, null], "600 K": [0.47, 0.48, 0.5, 0.74], "900 K": [0.5, 0.5, 0.53, 0.72]}, "highest_power_factor_over_relaxation_time_1e10_W_per_m_K2_s": {"300 K": 5.4, "600 K": 15, "900 K": 27}, "doping_at_that_power_factor_per_cm3": {"300 K": 3e+19, "600 K": 8e+19, "900 K": 2e+20}, "seebeck_coefficient_at_that_power_factor_microvolt_per_K": {"300 K": -123, "600 K": -135, "900 K": -141}, "gap_of_these_bands_eV": 1.1}, "structure": {"cell": {"a": 6.117, "c": 11.784}, "sites": [["Cu", "4d", 0, 0.5, 0.25], ["Cd", "2a", 0, 0, 0], ["Si", "2b", 0, 0, 0.5], ["Te", "8i", 0.2299, 0.2299, 0.3651]], "relaxed_in": "r²SCAN+rVV10", "starting_structure": "a calculated one from the Materials Project"}, "ground_state": {"method": "r²SCAN+rVV10", "program": "dft", "energy_above_hull_meV_per_atom": 6, "magnetic_order": "none"}, "notes_on_the_results": {"notes": ["The bands are r²SCAN's, corrected by a fit to HSE06's own levels at 35 k-points. Near the edges the fit misses a point that is left out of it by about 7 meV, on average.", "The bands have a gap of 1.10 eV, against a gap of 0.60 eV in r²SCAN with spin–orbit coupling.", "Within 0.3 eV of their bottom, the conduction bands have minima at the zone-boundary point k = (0.5, 0.5, 0) (2 valleys) and at Γ (one valley, 0.03 eV higher). Here k is in the reciprocal axes of the conventional cell. Valleys with a barrier of under 15 meV between them count as one.", "The undoped values hang on the gap, and the coefficient above all on the assumption that electrons and holes have the same relaxation time. At 600 and 900 K they hold only for a perfect crystal, since a real one's defects can outnumber so few carriers. At 600 K the coefficient can be tens of μV/K off, since the sums count no state over 18 kT from the Fermi level. At 300 K the gap is too wide for the sums to give them.", "A null Seebeck coefficient at one doping is where the Fermi level would lie over 0.5 eV beyond the gap, which wasn't calculated."]}, "run_times": {"this_property": ["r²SCAN single point, 2 runs (8 atoms): 9 s (75 k-points) and 16 s (200 k-points) on 4 vCPUs (AMD EPYC).", "r²SCAN single point with band energies, 2 runs (8 atoms, 5×5×5 k-mesh): 20 s (bands at 7 k-points) and 34 s (bands at 70 k-points) on 4 vCPUs.", "r²SCAN+SOC single point with band energies, 6 runs (8 atoms, 5×5×5 k-mesh): from 25 s (bands at 11 k-points) to 1.8 min (bands at 81 k-points) on 16 vCPUs (AMD EPYC), summing to 5.5 min.", "Gaussian-process model of a hybrid's correction to the bands, 3 runs: 1 s each on 4 vCPUs (AMD EPYC), summing to 3 s.", "HSE06+SOC single point with band energies, 2 runs (8 atoms, 16 k-points, light settings): 3.6 min (bands at 12 k-points) and 9.3 min (bands at 18 k-points) on 16 vCPUs (AMD EPYC).", "BoltzTraP2, band interpolation and Boltzmann transport (8 atoms, 12 bands, 182 irreducible k-points): 11 s on 4 vCPUs (AMD EPYC).", "BoltzTraP2, band interpolation and search for valleys (8 atoms, 12 bands, 182 irreducible k-points): 8 s on 4 vCPUs (AMD EPYC).", "Together these used 5.0 vCPU-hours."]}}